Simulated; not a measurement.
{"formula": "CsHIF7", "space_group": "P-1", "property": "effective masses", "method": {"name": "r²SCAN without spin–orbit coupling or phonons, as the bare bands' conductivity masses, averaged over each edge's carriers at 300 K", "program": "The DFT code and BoltzTraP2 26.3.1"}, "notes": ["A carrier's mass is the harmonic mean over directions.", "The distance to the next band is the least at one k-point, among the states within 0.1 eV of the edge.", "A density-of-states mass gives the effective density of states at 300 K, and can lie under the conductivity mass where a band isn't parabolic.", "Spin–orbit coupling on its heavy atoms can change the masses markedly.", "Values are capped at 50 mₑ. A heavier mass is only rough, and the interpolation's noise can make it far too light.", "Coordinates of k are in the reciprocal axes of the conventional cell.", "The remaining notes are on the crystal's structure and ground state.", "The gap of a halide in r²SCAN is typically 25 to 35% too narrow, by our tests.", "With spin–orbit coupling a gap in r²SCAN is usually too narrow, so it needn't be nearer the real one than the gap without."], "caution": "Some of these results are doubtful; see the notes after them.", "values": {"electron_mass_mₑ": 7.7, "electron_masses_by_direction_mₑ": {"at 14° from [011]": 5.9, "at 24° from the normal to the bc plane": 8.2, "at 3° from [11−1]": 10}, "electron_density_of_states_mass_mₑ": 7.2, "effective_density_of_conduction_states_at_300_K_per_cm3": 4.8e+20, "conduction_bottom_at": "zone-boundary point k = (0.5, 0, −0.5)", "distance_to_the_next_conduction_band_eV": 0.0, "hole_mass_mₑ": 40, "hole_masses_by_direction_mₑ": {"at 9° from [101]": 19, "at 21° from [1−10]": "over 50", "at 28° from a": "over 50"}, "hole_density_of_states_mass_mₑ": 22, "effective_density_of_valence_states_at_300_K_per_cm3": 2.6e+21, "valence_top_at": "Γ", "distance_to_the_next_valence_band_eV": 0.15}, "structure": {"cell": {"a": 5.324, "b": 8.197, "c": 8.442, "alpha": 108.7, "beta": 106.31, "gamma": 92.14}, "sites": [["Cs", "2i", 0.1556, 0.3307, 0.2264], ["H", "2i", 0.1883, 0.7147, 0.5559], ["I", "2i", 0.3041, 0.1471, 0.7315], ["F", "2i", 0.0583, 0.8469, 0.5317], ["F", "2i", 0.115, 0.3307, 0.8327], ["F", "2i", 0.2264, 0.0367, 0.8886], ["F", "2i", 0.2716, 0.6165, 0.5852], ["F", "2i", 0.41, 0.9895, 0.2913], ["F", "2i", 0.4346, 0.7263, 0.0569], ["F", "2i", 0.4722, 0.3068, 0.6554]], "relaxed_in": "r²SCAN", "starting_structure": "a measured one from the Crystallography Open Database"}, "ground_state": {"method": "r²SCAN", "program": "dft", "energy_above_hull_meV_per_atom": 0, "magnetic_order": "none"}, "notes_on_the_results": {"notes": ["The valence band comes within 0.02 eV of its top at the zone-boundary point k = (0.5, 0, −0.5) too.", "Holes, whose edge lies at Γ: 18.9 mₑ at 9° from [101], 57 at 21° from [1−10] and 260 at 28° from a, with a harmonic mean of 40.4. Their band comes within 0.02 eV of that edge at the zone-boundary point k = (0.5, 0, −0.5), where the gap counts as direct. Their density-of-states mass, with all bands and valleys, is 22.0 mₑ. At the edge's own wavevector, the next band lies 0.39 eV lower. Among the states within 0.1 eV of the edge, that vertical distance falls to about 0.15 eV.", "With spin–orbit coupling the valence top is at a point near k = (0, 0.21, −0.08), so the holes' masses may differ from these."], "on_the_method": {"known_error": "We have no test on bands as narrow as its electrons' and holes', whose masses depend strongly on the functional, and whose real carriers often hop as small polarons."}}, "run_times": {"this_property": ["r²SCAN single point with band energies, 4 runs (20 atoms, 36 k-points): from 14 s (bands at 101 k-points) to 26 s (bands at 320 k-points) on 16 vCPUs (AMD EPYC), summing to 81 s.", "r²SCAN single point with band energies (20 atoms, 36 k-points, bands at 2 k-points): 15 s on 4 vCPUs (AMD EPYC).", "BoltzTraP2, band interpolation and Boltzmann transport (20 atoms, 7 bands, 368 irreducible k-points): 5 s on 4 vCPUs (AMD EPYC).", "Together these used 23 vCPU-minutes."]}}